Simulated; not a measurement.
{"formula": "ErCuS2", "space_group": "Pnma", "property": "point defect", "of": {"defect": "Mg on Er's site"}, "method": {"name": "HSE06 supercell at one k-point, with the atoms held where r²SCAN left them after a search in PBEsol, and corrected for its size", "program": "VASP 6.6.1, with our DFT code for the band gap and the permittivities, and pydefect 0.10.1 for the correction"}, "notes": ["Charges from +1 to −1 were calculated, in a supercell of 64 atoms whose images lie 10.0 Å apart. There, at one mean-value k-point, away from Γ, VASP relaxed nine defect structures with PBEsol, and then, with r²SCAN, the best at each charge that the defect held. A relaxation stops, often at its first step in the second functional, once it is predicted to gain under 4 meV more in the first or 8 meV in the second, and that gain is counted. One that runs out of steps may have up to 50 meV left. The size correction (after Kumagai and Oba) uses a static permittivity of 13.3 to 16.1 by axis.", "Only the nearest neighbours are listed, so longer bonds may be left out.", "The remaining notes are on the crystal's structure and ground state.", "Er is calculated as trivalent, with its 4f electrons held in the core, so their moment and levels are left out. Its PAW file is pslibrary's, regenerated with an added f projector that was set by agreement with VASP.", "r²SCAN puts Cu's and Ag's filled d levels too high, so such a compound's gap is typically 0.6 to 1.1 eV too narrow, and can close."], "caution": "Some of these results are doubtful; see the notes after them.", "values": {"host_band_gap_eV": 2.66, "stable_charges": [0, -1], "transition_levels": [{"charges": "0/-1", "above_valence_band_eV": null, "below_conduction_band_eV": null}]}, "structure": {"cell": {"a": 13.278, "b": 3.911, "c": 6.214}, "sites": [["Er", "4c", 0.1341, 0.25, 0.0003], ["Cu", "4c", 0.4556, 0.25, 0.1215], ["S", "4c", 0.2956, 0.25, 0.2595], ["S", "4c", 0.4603, 0.25, 0.744]], "relaxed_in": "r²SCAN", "starting_structure": "a measured one from the Crystallography Open Database"}, "ground_state": {"method": "r²SCAN", "program": "our DFT code", "energy_above_hull_meV_per_atom": 0, "magnetic_order_without_4f_moments": "none"}, "notes_on_the_results": {"notes": ["VASP then ran HSE06 on two of the defect's structures and on the perfect cell, with the atoms held. Those are the states that were stable in r²SCAN or might become so, and the hybrid hasn't tested any other charge. The valence-band top is the perfect cell's highest level, moved by r²SCAN's step from its k-point to the true top, and the gap of 2.7 eV is HSE06's by our DFT code. The 4f electrons of Er are held in the core, so any band edge, level or trapping that they would bring is left out.", "A carrier is widely spread in the hybrid. In so small a cell its exchange with itself and the size correction then make its level too deep, so that isn't settled. In our tests such acceptors came out 0.15 to 0.35 eV deeper than measured.", "As the Fermi level rises through the gap, the defect's charge goes from 0 to −1. (0/−1) isn't settled, and came out 0.13 eV above the valence-band top and 2.53 eV below the conduction-band bottom. No positive state was found to be stable in the gap.", "Counting from the valence-band top, the study from r²SCAN's energies, in the same gap, has (0/−1) not settled.", "At a charge of −1, it has 6 S at 2.49 to 2.83 Å, where Er had 6 S at 2.63 to 2.77 Å. At a charge of 0, with one unpaired electron, it has 6 S at 2.51 to 2.87 Å, where Er had 6 S at 2.63 to 2.77 Å.", "At a charge of 0 a carrier has a wide orbital, which in so small a cell gains up to 0.10 eV too much by exchange with itself, so it may be bound that much less. At a charge of 0 the structure wasn't relaxed in the hybrid, and may spread the hole too far in so polar a crystal, so its level may be deeper.", "HSE06 often makes so wide a gap too narrow, by a few tenths of an eV or, in the widest, by over 2 eV, so levels may lie further from one edge or both than is given, and one just inside the true gap may be missed."], "on_the_method": {"known_error": "Only two deep acceptors' levels were checked, which were 0.06 and 0.13 eV deeper than measured."}}, "run_times": {"this_property": ["Our DFT code, r²SCAN single point (16 atoms, 30 k-points): 10 s on 4 vCPUs (AMD EPYC).", "Our DFT code, HSE06 single point with band energies (16 atoms, 30 k-points, bands at 4 k-points): 2.3 min on 16 vCPUs (AMD EPYC).", "Our DFT code, r²SCAN single point with band energies (16 atoms, 64 k-points, bands at 4 k-points): 19 s on 4 vCPUs (AMD EPYC).", "Our DFT code, r²SCAN DFPT Γ-point phonons, permittivity and Born charges with their ground state (16 atoms, 48 k-points, 384-point k-mesh for the field's response in a reduced basis): 8.5 min on 16 vCPUs (AMD EPYC).", "pydefect, finite-size charge corrections, 13 runs: 1 to 2 s each on 4 vCPUs, summing to 23 s.", "Its runs, timed or not, include those on the perfect crystal, and the semilocal search for the defect's structures."]}}